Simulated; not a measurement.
{"formula": "C8H24MnN2Se10Sn4", "space_group": "I-4", "property": "relaxed structure and formation energy", "method": {"name": "r²SCAN+rVV10", "program": "dft", "known_error": "On molecular and organic crystals with hydrogen in our tests, none with a Hubbard U, it put 14 formation energies 0.1 eV per atom below their measured enthalpies, and made volumes 5% too small, on average. Its competing phases and elements may have used any of our builds. Put on one zero, their energies agreed within 0.13 meV per atom in nine of ten, but about one magnetic run in fifty ended in another state."}, "notes": ["A learned potential took the relaxation's first steps, and DFT finished it. No distortion of lower symmetry was looked for, except any that an order of spins or orbitals brings, so the crystal may be unstable against one.", "The values with spin–orbit coupling rest on a further run, with no atom moved and the spins started along c. All the others leave it out.", "The hull is built from a list of measured and predicted phases of these elements, in the same method. Most of those were relaxed by a learned potential and then loosely by DFT, which in a few left the potential's cell as it was.", "In our tests the cohesive energies of 22 transition metals missed by 0.4 eV per atom on average, and a compound carries its elements' errors in proportion.", "The formation energy leaves out zero-point energy, which matters with so much hydrogen.", "An organic compound can lie far above the hull and still keep, since its bonds change only over high barriers.", "The groups are judged by their atoms' distances, and leave out bonds to metals.", "A label such as N1 counts that element's sites, in the structure's order.", "Our list of phases has no other structure of this formula, so none was compared.", "Its gap is called direct or indirect in the zone of the magnetic cell, which is twice as large as the crystal's primitive cell and folds its bands.", "Without a U, the gap in r²SCAN+rVV10 of a compound with moments on an open d shell can be several times too narrow.", "r²SCAN+rVV10 can choose the wrong magnetic order, or give one to a crystal that really has none."], "structure": {"cell": {"a": 9.835, "c": 15.335}, "sites": [["N", "2a", 0, 0, 0], ["N", "2c", 0, 0.5, 0.25], ["H", "8g", 0.0284, 0.149, 0.0961], ["H", "8g", 0.0512, 0.3611, 0.1517], ["H", "8g", 0.0585, 0.7046, 0.2355], ["H", "8g", 0.0699, 0.1353, 0.9028], ["H", "8g", 0.0908, 0.3752, 0.3453], ["H", "8g", 0.095, 0.8087, 0.0143], ["Mn", "2b", 0, 0, 0.5], ["Sn", "8g", 0.0829, 0.3117, 0.6567], ["C", "8g", 0.0361, 0.6182, 0.1934], ["C", "8g", 0.0549, 0.8887, 0.0562], ["Se", "4f", 0, 0.5, 0.5547], ["Se", "8g", 0.1101, 0.7832, 0.7485], ["Se", "8g", 0.1293, 0.8069, 0.4292]], "relaxed_in": "r²SCAN+rVV10", "before_relaxation": {"source": "a measured one from the Crystallography Open Database", "space_group": "I-4", "cell": {"a": 9.865, "c": 15.317}, "sites": [["N", "2a", 0, 0, 0], ["N", "2c", 0, 0.5, 0.25], ["H", "8g", 0.008, 0.1471, 0.0918], ["H", "8g", 0.0419, 0.3607, 0.1575], ["H", "8g", 0.0584, 0.6932, 0.2288], ["H", "8g", 0.0684, 0.13, 0.9079], ["H", "8g", 0.0931, 0.3899, 0.3434], ["H", "8g", 0.1004, 0.8238, 0.0194], ["Mn", "2b", 0, 0, 0.5], ["Sn", "8g", 0.081, 0.3139, 0.6572], ["C", "8g", 0.0347, 0.6167, 0.1932], ["C", "8g", 0.061, 0.8925, 0.0558], ["Se", "4f", 0, 0.5, 0.556], ["Se", "8g", 0.1102, 0.7782, 0.7479], ["Se", "8g", 0.1328, 0.8099, 0.4272]]}}, "values": {"formation_energy_eV_per_atom": -0.262, "energy_above_hull_meV_per_atom": 66, "cohesive_energy_eV_per_atom": 3.77, "band_gap_eV": 1.34, "gap_is_direct": true, "least_direct_gap_eV": 1.34, "density_g_per_cm3": 3.29, "volume_Å3_per_atom": 15.14, "magnetic_order": "antiferromagnetic", "kind_of_order_is_decided_in_this_method": true, "net_moment_μB_per_formula_unit": 0.0, "formation_energy_with_spin_orbit_eV_per_atom": -0.261, "band_gap_with_spin_orbit_eV": 1.34, "covalent_groups_of_non_metals_per_formula_unit": {"C4H12N": 2}, "dimensions_of_bonding": 3, "is_polar": false, "nearest_neighbours_Å": {"H–C": 1.09, "N–C": 1.49, "Sn–Se": 2.48, "Mn–Se": 2.53}, "neighbours": {"N1 and N2": "4 C at 1.49 Å", "H1, H2, H3, H4, H5 and H6": "1 C at 1.09 Å", "Mn": "4 Se at 2.53 Å [MnSe₄, with angles of 101 and 129°]", "Sn": "4 Se at 2.48 to 2.57 Å [SnSe₄ tetrahedron, angles 101 to 112°]", "C1 and C2": "3 H at 1.09 Å and 1 N at 1.49 Å", "Se1 and Se2": "2 Sn at 2.54 to 2.57 Å (105° apart)", "Se3": "1 Sn at 2.48 Å and 1 Mn at 2.53 Å (Sn–Se–Mn 105°)"}, "shortest_distances_of_other_pairs_Å": {"Mn–Sn": 3.98}, "lowest_mixture_of_other_formulas": [{"formula": "CH4", "space_group": "I-43m", "share_of_atoms": 0.459, "formation_energy_eV_per_atom": -0.258, "structure_is_from": "the Materials Project"}, {"formula": "SnSe2", "space_group": "P-3m1", "share_of_atoms": 0.245, "formation_energy_eV_per_atom": -0.443, "structure_is_from": "the Materials Project"}, {"formula": "NH3", "space_group": "P2_13", "share_of_atoms": 0.163, "formation_energy_eV_per_atom": -0.365, "structure_is_from": "the Materials Project"}, {"formula": "C", "share_of_atoms": 0.071}, {"formula": "MnSe2", "space_group": "P-3m1", "share_of_atoms": 0.061, "formation_energy_eV_per_atom": -0.685, "structure_is_by_analogy": true}], "energy_above_that_mixture_meV_per_atom": 66}, "measured": ["Measured at 193 K: a = 9.865 Å and c = 15.317 Å (Inorganic Chemistry, 2009; COD 4301511). The relaxed volume is 0.5% smaller. In the measured cell, the relaxed fractional coordinates put every atom but H within 0.08 Å of its measured place, and every H within 0.22 Å. A measured place of H is often rough, above all where it was found with X-rays, which hardly see H and put it too near the atom that it is bonded to."], "notes_on_the_results": {"notes": ["Through its 4 Se, Mn shares corners with 4 Sn. Through its 4 Se, Sn shares corners with 1 Mn and 3 Sn (Sn–Se–Sn 105°). That count leaves out N and C.", "The formation energy is relative to N₂ molecules, H₂ molecules, antiferromagnetic δ-Mn (lower in r²SCAN+rVV10 than its usual form), grey Sn, graphite and trigonal Se.", "The MnSe₂ in the mixture lies 50 meV per atom below a measured form, which is in space group Pa-3 (COD 1010097).", "The relaxed crystal is itself among the listed phases, one from the Materials Project, and the Materials Project or the COD lists a sample in its space group.", "The spins lie 9.8 Å or more apart and hardly couple, so they would be paramagnetic at all but the lowest temperatures."]}, "run_times": {"relaxation_and_ground_state": ["The learned potential PET-OMat, first guess at the structure, which DFT may not use (49 atoms): 18 s on 4 vCPUs (AMD EPYC).", "r²SCAN+rVV10 single point, 8 runs (spin-polarised): from 14 s (49 atoms, 16 k-points, light settings) to 64 s (49 atoms, 4×4×4 k-mesh) on 16 vCPUs (AMD EPYC), summing to 4.5 min.", "r²SCAN+rVV10 relaxation, 6 runs (spin-polarised): from 43 s (49 atoms, 16 k-points, 8 steps) to 88 s (98 atoms, 32 k-points, 2 steps) on 16 vCPUs (AMD EPYC), summing to 6.5 min.", "r²SCAN+rVV10 single point with band energies, 3 runs (98 atoms, spin-polarised): from 40 s (4 k-points, bands at 9 k-points) to 3.5 min (32 k-points, bands at 31 k-points) on 16 vCPUs (AMD EPYC), summing to 5.7 min.", "r²SCAN+rVV10+SOC single point with band energies (98 atoms, 4 k-points, bands at 9 k-points): 2.8 min on 16 vCPUs (AMD EPYC).", "Together these used 5.2 vCPU-hours."]}}